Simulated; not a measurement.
{"formula": "V(SeO3)2", "space_group": "P2_1/c", "property": "lattice thermal conductivity", "of": {"temperature_K": 600}, "method": {"name": "the phonons' Boltzmann equation with three-phonon, four-phonon and isotope scattering but none by spins, and wave-like tunnelling between branches, on forces from r²SCAN+U", "program": "The DFT code, phono3py 4.13 and FourPhonon 1.3, with our own scripts for the force constants", "known_error": "In our test of r²SCAN near 300 K on 7 crystals with such strongly damped phonons, it was typically a factor of 1.4 from the measured value, and mostly too low. None of those was a metal or a magnet, or held hydrogen."}, "notes": ["The crystal is taken as perfectly ordered, and any mixing of its elements on one kind of site, as in a solid solution, would usually lower the conductivity, and greatly if their masses differ widely.", "The conductivity is a mean over directions, for the perfect lattice as it is at 0 K, whether or not that survives to this temperature.", "The force constants were fitted to the forces in 78 randomly displaced supercells, with Born charges found by perturbation theory with PBEsol+U, on the crystal as relaxed in that, with a U of 2.4 eV on V.", "The forces are those of the ferromagnetic state that was calculated, at 0 K. Heat that the spins carry is left out, and so is their scattering of phonons. That scattering would lower the lattice's part, above all where the spins are disordered. In our test at 300 K, MnF₂, MnO and MnTe, and NiO and Fe₂O₃ with a U, came out at 0.7 to 1.4 times their measured conductivities, but Cr₂O₃ at 3.4 times.", "The strongest bonds set the cubic forces' share, which says little of a loosely held atom.", "The carriers' medians are weighted by the heat that each mode carries, and that of the free path needn't be the product of the other two. These medians follow whichever modes still carry the heat, so more scattering can raise them.", "Branches are counted from the lowest at each wavevector.", "The phonons' mesh has 385 wavevectors, and a listed mode's share of the heat is that of all its equivalent wavevectors together. The modes nearest Γ also stand for the longer waves that the mesh misses, so their shares, and those of the lowest frequencies, depend on the mesh. The four-phonon rates are sampled at random, so the lifetime and share of a mode that is scattered mostly that way can be far off.", "Tunnelling between branches is in the conductivity, and is left out of the shares of the heat and of the medians.", "An element's sites are numbered in the order in which the structure lists them.", "The heat capacity and the diffusivity too are the vibrations' alone.", "Wavevectors q are in the reciprocal axes of the conventional cell.", "The remaining notes are on the crystal's structure and ground state.", "r²SCAN+U can choose the wrong magnetic order, or give one to a crystal that really has none.", "A U can give moments to a compound with one d electron that really has none, as it does the metal SrVO₃, and VO₂, whose ions really pair."], "caution": "Some of these results are doubtful; see the notes after them.", "structure": {"cell": {"a": 5.179, "b": 6.961, "c": 9.036, "beta": 123.98}, "sites": [["V", "2a", 0, 0, 0], ["Se", "4e", 0.3104, 0.1726, 0.7983], ["O", "4e", 0.1982, 0.0943, 0.2426], ["O", "4e", 0.28, 0.1611, 0.9781], ["O", "4e", 0.2939, 0.7049, 0.5868]], "relaxed_in": "r²SCAN+U (U = 1 eV on V)", "starting_structure": "a guess, made by putting other elements into another crystal's structure, and relaxing or resizing it with learned potentials"}, "values": {"conductivity_W_per_m_K": 2.2, "conductivity_by_axis_W_per_m_K": {"a": 2.9, "b": 1.6, "c": 2.2}, "principal_conductivities_W_per_m_K": [1.6, 2.0, 2.9], "isotopically_pure_conductivity_W_per_m_K": 2.2, "conductivity_in_100_nm_grains_W_per_m_K": 1.9, "conductivity_by_axis_within_one_100_nm_grain_W_per_m_K": {"a": 2.6, "b": 1.4, "c": 1.9}, "frequency_below_which_heat_is_carried_in_100_nm_grains_cm-1": {"50%": 58, "90%": 261}, "percent_of_heat_by_the_lowest_three_branches_in_100_nm_grains": 60, "lattice_thermal_diffusivity_mm2_per_s": 0.87, "isochoric_heat_capacity_MJ_per_m3_K": 2.52, "heat_carriers": {"median_free_path_nm": 10, "median_speed_km_per_s": 2.4, "median_lifetime_ps": 4.0, "percent_of_heat_capacity_that_carries_half_the_heat": 1.1}, "frequency_below_which_heat_is_carried_cm-1": {"50%": 49, "90%": 235}, "percent_of_heat_by_frequency_cm-1": {"0 to 50": 52, "50 to 100": 26, "100 to 150": 7, "150 to 200": 3, "200 to 250": 4, "250 to 300": 3, "300 to 350": 2, "over 350": 4}, "percent_of_heat_by_branch": {"1": 26, "2": 20, "3": 19, "4": 6, "5": 4, "6": 3, "7 to 54": 22}, "modes_that_carry_the_most_heat": [{"branch": 1, "at": "q = (0, 1/7, 1/5)", "equivalent_wavevectors": 4, "frequency_cm-1": 17, "speed_km_per_s": 3.0, "lifetime_ps": 22, "percent_of_heat": 3.0}, {"branch": 3, "at": "q = (1/11, 1/7, 0)", "equivalent_wavevectors": 4, "frequency_cm-1": 47, "speed_km_per_s": 4.5, "lifetime_ps": 6.8, "percent_of_heat": 2.1}, {"branch": 3, "at": "q = (0, 1/7, 0)", "equivalent_wavevectors": 2, "frequency_cm-1": 25, "speed_km_per_s": 3.6, "lifetime_ps": 17, "percent_of_heat": 1.9}, {"branch": 3, "at": "q = (0, 0, 1/5)", "equivalent_wavevectors": 2, "frequency_cm-1": 34, "speed_km_per_s": 3.8, "lifetime_ps": 14, "percent_of_heat": 1.8}, {"branch": 2, "at": "q = (0, 1/7, 0)", "equivalent_wavevectors": 2, "frequency_cm-1": 19, "speed_km_per_s": 2.7, "lifetime_ps": 29, "percent_of_heat": 1.8}, {"branch": 3, "at": "q = (1/11, 0, 0)", "equivalent_wavevectors": 2, "frequency_cm-1": 38, "speed_km_per_s": 5.3, "lifetime_ps": 7.1, "percent_of_heat": 1.7}, {"branch": 2, "at": "q = (1/11, 0, 0)", "equivalent_wavevectors": 2, "frequency_cm-1": 20, "speed_km_per_s": 3.2, "lifetime_ps": 18, "percent_of_heat": 1.6}, {"branch": 3, "at": "q = (1/11, 1/7, −1/5)", "equivalent_wavevectors": 4, "frequency_cm-1": 41, "speed_km_per_s": 4.1, "lifetime_ps": 6.0, "percent_of_heat": 1.6}], "heat_capacity_weighted_anharmonic_linewidth_percent_of_frequency": 5.3, "cubic_forces_at_classical_thermal_displacements_percent_of_harmonic": 21, "four_phonon_percent_of_heat_carrying_phonons_scattering": 23, "tunnelling_percent_of_conductivity": 26}, "ground_state": {"method": "r²SCAN+U", "program": "dft", "energy_above_hull_meV_per_atom": 0, "magnetic_order": "ferromagnetic"}, "notes_on_the_results": {"notes": ["The direction of the lowest principal value lies along b.", "The conductivity would be 25% higher without four-phonon scattering, and unchanged in the relaxation-time approximation.", "Our own correction for the longest sound waves, which phono3py's mesh samples poorly, gives 10% of the conductivity.", "The grains' walls are taken to scatter every phonon. The conductivity in grains includes 0.56 W/(m K) of tunnelling, which was calculated again with the walls' scattering added to the modes' widths. The values by axis within one grain include tunnelling.", "Tunnelling isn't calculated again for the mean values without four-phonon scattering and with one isotope of each element, but is held at 0.56 W/(m K).", "By the fitted force constants, the lowest optical mode at Γ is 69 cm⁻¹, with 56% of its kinetic energy on Se and 44% on O (20% on O3 and 19% on O1); and the lowest mode of the waves that double the cell, at q = (0, 1/2, 1/2), is 38 cm⁻¹, with 45% of its kinetic energy on Se, 32% on O (12% on O2) and 23% on V. Under 40 cm⁻¹ the fit can be off by tens of cm⁻¹, and can hide a weak instability. A mode can be low because its atoms are heavy, so these shares needn't show which atom is held most loosely.", "At 600 K its phonons are strongly damped. Heat then also shifts their frequencies, which is left out, and can change the value by a third or more.", "A separate calculation of its harmonic spectrum, by frozen waves, found no imaginary mode at its own wavevectors.", "The remaining notes are on the crystal's structure and ground state.", "The gap depends on the magnetic order: on the k-points of the final runs in r²SCAN+U, an order with opposed spins at +1.0 meV per V has a gap about 0.4 eV wider than the given order's."]}, "run_times": {"this_property": ["Drawing of randomly displaced supercells: 2 s on 4 vCPUs (Intel Xeon).", "r²SCAN+U single point, 82 runs (spin-polarised): from 21 s (54 atoms, 2×2×2 k-mesh) to 2.7 min (90 atoms, 2×2×2 k-mesh) on 16 vCPUs, summing to 85 min.", "PBEsol+U single point, 4 runs (18 atoms, spin-polarised): from 5 s (24 k-points, light settings) to 8 s (36 k-points) on 4 vCPUs (AMD EPYC), summing to 26 s.", "PBEsol+U single point, 2 runs (18 atoms, spin-polarised): 13 s (144 k-points) and 14 s (192 k-points) on 16 vCPUs (AMD EPYC).", "PBEsol+U search for the lowest filling of the orbitals, 2 runs (18 atoms, 12 k-points, spin-polarised, light settings): 4 to 42 s each on 4 vCPUs (AMD EPYC).", "PBEsol+U relaxation (18 atoms, 72 k-points, spin-polarised, 8 steps): 26 s on 16 vCPUs (AMD EPYC).", "PBEsol+U single point with band energies, 3 runs (18 atoms, 144 k-points, spin-polarised): from 13 s (bands at 17 k-points) to 19 s (bands at 173 k-points) on 16 vCPUs (AMD EPYC), summing to 50 s.", "PBEsol+U DFPT permittivity and Born charges with their ground state (18 atoms, 90 k-points, further k-points of its own for the field's response, spin-polarised): 70 s on 16 vCPUs (AMD EPYC).", "phono3py and FourPhonon, phonon Boltzmann transport with three-phonon scattering and randomly sampled four-phonon processes, after a fit of force constants to given forces (18 atoms, 385 three-phonon q-points): 5.7 min on 16 vCPUs (AMD EPYC).", "Together these used 25 vCPU-hours."]}}